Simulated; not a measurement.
{"formula": "Hf6PtAu", "space_group": "Pm-3", "property": "orbital make-up of the electronic states", "method": {"name": "r²SCAN, with Löwdin's projections of the states", "program": "our DFT code", "known_error": "In our tests on 61 crystals, our DFT code and VASP agreed within 0.05 eV on a centre and 1 point on a share nine times in ten, but another choice of orbitals often changes a share by 10 to 60% of itself, and typically moves a centre by 0.1 eV, or by 0.3 for an early metal's d and 0.7 for a metal's p."}, "notes": ["Our DFT code projects the states on free atoms' orbitals, made orthogonal by Löwdin's method, and our own script averages over energy, so counts and shares are approximate.", "A shell's centre is the mean energy of the middle 80% of its filled states, over all its element's atoms, and its marks are the means around their 10% and 90% points. Its count includes its share of the bonds, so a formally empty shell has one too.", "Energies are from the Fermi level, and states are counted down to −12 eV, or −17 for Hf 5d. A shell may have gaps between its marks, so its centre is a mean and needn't be a level. Weight in a distant band can pull a mark far out, and the centre too.", "Densities of states are of both spins, and are converged to about 5%, except beside narrow peaks and in dips. Those at the Fermi level are averaged over about 0.1 eV, so beside a steep edge they take in its tail.", "The rest of the states lies in shells that aren't named, such as most elements' outer s, or in no orbital, as between the atoms. Most metals' empty p shells aren't projected on, so their neighbours' counts and shares take in part of that weight.", "These states are calculated without spin–orbit coupling, which would split Au 5d, Hf 5d and Pt 5d."], "structure": {"cell": {"a": 5.409}, "sites": [["Hf", "6f", 0.2477, 0, 0.5], ["Pt", "1a", 0, 0, 0], ["Au", "1b", 0.5, 0.5, 0.5]], "relaxed_in": "r²SCAN", "starting_structure": "a calculated one from the Alexandria database"}, "values": {"filled_shells": {"Hf 5d": {"electrons_per_atom": 3.1, "centre_eV": -1.58, "lower_mark_eV": -4.8, "upper_mark_eV": -0.2}, "Pt 5d": {"electrons_per_atom": 8.8, "centre_eV": -3.74, "lower_mark_eV": -4.3, "upper_mark_eV": -2.1}, "Au 5d": {"electrons_per_atom": 9.4, "centre_eV": -5.41, "lower_mark_eV": -5.7, "upper_mark_eV": -4.3}}, "states_at_the_fermi_level_per_eV_per_atom": 0.94, "mean_states_per_eV_per_atom_in_ranges_from_the_fermi_level": {"−1.5 to 0 eV": 1.2, "−0.3 to 0 eV": 1.24, "0 to 0.3 eV": 0.75, "0 to 1.5 eV": 0.72}, "shares_at_the_fermi_level_percent": {"Hf 5d": 83, "Pt 5d": 3, "Au 5d": 1, "the rest": 13}, "states_at_the_fermi_level_per_eV_per_atom_of_its_element": {"Hf 5d": 1.04, "Pt 5d": 0.22, "Au 5d": 0.098}}, "ground_state": {"method": "r²SCAN", "program": "our DFT code", "energy_above_hull_meV_per_atom": 64, "magnetic_order": "none"}, "notes_on_the_results": {"notes": ["Within 1.5 eV of the Fermi level the density of states, per eV and atom and averaged over about 0.1 eV, is highest (1.38) at +1.35 eV. Within 1.5 eV of the Fermi level it is lowest (0.28) at +0.85 eV."]}, "run_times": {"this_property": ["Our DFT code, r²SCAN single point with density of states (8 atoms, 7×7×7 k-mesh, 12×12×12 k-mesh for the density of states): 42 s on 4 vCPUs (Intel Xeon)."]}}